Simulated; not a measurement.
{"formula": "Sc3NiSi3", "space_group": "Pnma", "property": "orbital make-up of the electronic states", "method": {"name": "r²SCAN, with Löwdin's projections of the states", "program": "our DFT code", "known_error": "In our tests on 61 crystals, our DFT code and VASP agreed within 0.05 eV on a centre and 1 point on a share nine times in ten, but another choice of orbitals often changes a share by 10 to 60% of itself, and typically moves a centre by 0.1 eV, or by 0.3 for an early metal's d and 0.7 for a metal's p."}, "notes": ["Our DFT code projects the states on free atoms' orbitals, made orthogonal by Löwdin's method, and our own script averages over energy, so counts and shares are approximate.", "A shell's centre is the mean energy of the middle 80% of its filled states, over all its element's atoms, and its marks are the means around their 10% and 90% points. Its count includes its share of the bonds, so a formally empty shell has one too.", "Energies are from the Fermi level, and states are counted down to −12 eV, or −17 for Sc 3d and Si 3p. A shell may have gaps between its marks, so its centre is a mean and needn't be a level. Weight in a distant band can pull a mark far out, and the centre too.", "Densities of states are of both spins, and are converged to about 5%, except beside narrow peaks and in dips. Those at the Fermi level are averaged over about 0.1 eV, so beside a steep edge they take in its tail.", "The rest of the states lies in shells that aren't named, such as most elements' outer s, or in no orbital, as between the atoms. Most metals' empty p shells aren't projected on, so their neighbours' counts and shares take in part of that weight.", "The d shell of Sc is wide enough to take in part of the neighbours' states, so its weight in the filled states and at the Fermi level can be too high."], "caution": "The crystal's structure or ground state is in some doubt; see the notes after the results.", "values": {"filled_shells": {"Sc 3d": {"electrons_per_atom": 2.0, "centre_eV": -2.01, "lower_mark_eV": -6.1, "upper_mark_eV": -0.3}, "Ni 3d": {"electrons_per_atom": 8.9, "centre_eV": -2.29, "lower_mark_eV": -3.5, "upper_mark_eV": -1.1}, "Si 3p": {"electrons_per_atom": 3.2, "centre_eV": -3.22, "lower_mark_eV": -6.4, "upper_mark_eV": -1.1}}, "states_at_the_fermi_level_per_eV_per_atom": 0.51, "mean_states_per_eV_per_atom_in_ranges_from_the_fermi_level": {"−1.5 to 0 eV": 0.58, "−0.3 to 0 eV": 0.48, "0 to 0.3 eV": 0.42, "0 to 1.5 eV": 0.54}, "shares_at_the_fermi_level_percent": {"Sc 3d": 63, "Si 3p": 15, "Ni 3d": 13, "the rest": 10}, "states_at_the_fermi_level_per_eV_per_atom_of_its_element": {"Sc 3d": 0.74, "Ni 3d": 0.45, "Si 3p": 0.18}}, "structure": {"cell": {"a": 11.638, "b": 3.984, "c": 9.977}, "sites": [["Sc", "4c", 0.0268, 0.25, 0.1192], ["Sc", "4c", 0.0977, 0.25, 0.42], ["Sc", "4c", 0.3021, 0.25, 0.1608], ["Ni", "4c", 0.1794, 0.25, 0.8859], ["Si", "4c", 0.0429, 0.25, 0.6973], ["Si", "4c", 0.3228, 0.25, 0.5061], ["Si", "4c", 0.3393, 0.25, 0.7492]], "relaxed_in": "r²SCAN", "starting_structure": "a guess, made by putting other elements into another crystal's structure, and relaxing or resizing it with learned potentials"}, "ground_state": {"method": "r²SCAN", "program": "our DFT code", "energy_above_hull_meV_per_atom": 19, "magnetic_order": "ferromagnetic", "kind_of_order_is_decided_in_this_method": false}, "notes_on_the_results": {"notes": ["Within 1.5 eV of the Fermi level the density of states, per eV and atom and averaged over about 0.1 eV, is highest (0.88) at −1.45 eV. Within 1.5 eV of the Fermi level it is lowest (0.32) at +0.40 eV.", "The remaining notes are on the crystal's structure and ground state.", "The crystal lies 19 meV per atom above another structure of this formula, one from the Materials Project in space group C2/m.", "The magnetic order is undecided, since the lowest states are too close to rank with confidence. DFT often gives a metal weak moments that the real one lacks, so this one's may not be real."]}, "run_times": {"this_property": ["Our DFT code, r²SCAN single point with density of states (28 atoms, 108 k-points, 714-point k-mesh for the density of states, spin-polarised): 12 min on 16 vCPUs (Intel Xeon)."]}}